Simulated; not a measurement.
{"formula": "Zr6WRh5", "space_group": "Immm", "property": "relaxed structure and formation energy", "method": {"name": "r²SCAN", "program": "dft", "known_error": "On alloys and other crystals with few anions or none in our tests, it missed measured formation enthalpies by 0.05 eV per atom and volumes by 1.5% on average. Its competing phases and elements may have used any of our builds. Put on one zero, their energies agreed within 0.13 meV per atom in nine of ten, but about one magnetic run in fifty ended in another state."}, "notes": ["A learned potential took the relaxation's first steps, and DFT finished it. No distortion of lower symmetry was looked for, except any that an order of spins or orbitals brings, so the crystal may be unstable against one.", "The values with spin–orbit coupling rest on a further run, with no atom moved. All the others leave it out.", "The hull is built from a list of measured and predicted phases of these elements, in the same method. Most of those were relaxed by a learned potential and then loosely by DFT, which in a few left the potential's cell as it was.", "In our tests the cohesive energies of 22 transition metals missed by 0.4 eV per atom on average, and a compound carries its elements' errors in proportion.", "The states at the Fermi level are averaged over about 0.1 eV.", "A label such as Zr1 counts that element's sites, in the structure's order.", "The formation energy is relative to ω-Zr (lower in r²SCAN than its usual form), bcc W and fcc Rh.", "Our list of phases has no other structure of this formula, so none was compared."], "structure": {"cell": {"a": 4.643, "b": 6.618, "c": 13.889}, "sites": [["Zr", "4g", 0, 0.2499, 0], ["Zr", "8l", 0, 0.2501, 0.3339], ["W", "2b", 0, 0.5, 0.5], ["Rh", "2c", 0.5, 0.5, 0], ["Rh", "4i", 0, 0, 0.166], ["Rh", "4j", 0.5, 0, 0.3294]], "relaxed_in": "r²SCAN", "before_relaxation": {"source": "a calculated one from the Alexandria database", "space_group": "Immm", "cell": {"a": 4.67, "b": 6.663, "c": 13.965}, "sites": [["Zr", "4g", 0, 0.2494, 0], ["Zr", "8l", 0, 0.2502, 0.334], ["W", "2b", 0, 0.5, 0.5], ["Rh", "2c", 0.5, 0.5, 0], ["Rh", "4i", 0, 0, 0.1662], ["Rh", "4j", 0.5, 0, 0.3301]]}}, "values": {"formation_energy_eV_per_atom": -0.675, "energy_above_hull_meV_per_atom": 69, "cohesive_energy_eV_per_atom": 6.45, "band_gap_eV": 0.0, "states_at_fermi_level_per_eV_per_atom": 0.72, "unenhanced_sommerfeld_coefficient_mJ_per_K2_per_mol_of_atoms": 1.7, "density_g_per_cm3": 9.69, "volume_Å3_per_atom": 17.78, "magnetic_order": "none", "formation_energy_with_spin_orbit_eV_per_atom": -0.669, "band_gap_with_spin_orbit_eV": 0.0, "states_at_fermi_level_with_spin_orbit_per_eV_per_atom": 0.72, "dimensions_of_bonding": 3, "is_polar": false, "nearest_neighbours_Å": {"Zr–Rh": 2.81, "Zr–W": 2.84}, "neighbours": {"Zr1": "6 Rh (2 at 2.84, 2 at 2.85 and 2 at 2.89 Å), 2 W at 2.85 Å and 6 Zr (4 at 3.27 and 2 at 3.31 Å)", "Zr2": "7 Rh at 2.81 to 2.86 Å, 1 W at 2.84 Å and 6 Zr (2 at 3.27, 2 at 3.29 and 2 at 3.31 Å)", "W": "8 Zr (4 at 2.84 and 4 at 2.85 Å) and 6 Rh (4 at 3.27 and 2 at 3.31 Å)", "Rh1": "8 Zr (4 at 2.84 and 4 at 2.85 Å), 2 W at 3.31 Å and 4 Rh at 3.32 Å", "Rh2": "8 Zr (2 at 2.84, 4 at 2.85 and 2 at 2.86 Å), 4 Rh (2 at 3.25 and 2 at 3.31 Å) and 2 W at 3.27 Å", "Rh3": "8 Zr (2 at 2.81, 4 at 2.85 and 2 at 2.89 Å) and 6 Rh (2 at 3.25, 2 at 3.31 and 2 at 3.32 Å)"}, "lowest_mixture_of_other_formulas": [{"formula": "ZrRh", "space_group": "Pnma", "share_of_atoms": 0.771, "formation_energy_eV_per_atom": -0.871, "structure_is_from": "the Materials Project"}, {"formula": "ZrW2", "space_group": "Fd-3m", "share_of_atoms": 0.125, "formation_energy_eV_per_atom": -0.135, "structure_is_from": "the Materials Project"}, {"formula": "Zr7Rh3", "space_group": "P6_3mc", "share_of_atoms": 0.104, "formation_energy_eV_per_atom": -0.532, "structure_is_from": "Alexandria"}], "energy_above_that_mixture_meV_per_atom": 69}, "notes_on_the_results": {"notes": ["No lower state came from starting with parallel or opposed spins."]}, "run_times": {"relaxation_and_ground_state": ["The learned potential PET-MAD, first guess at the structure, which DFT may not use (12 atoms): 12 s on 4 vCPUs (AMD EPYC).", "r²SCAN single point, 10 runs (12 atoms): from 11 s (144 k-points, light settings) to 37 s (144 k-points, spin-polarised, light settings) on 4 vCPUs (AMD EPYC), summing to 3.9 min.", "r²SCAN single point (12 atoms, 432 k-points): 10 s on 16 vCPUs (AMD EPYC).", "r²SCAN relaxation (12 atoms, 200 k-points, 5 steps): 8 s on 16 vCPUs (AMD EPYC).", "r²SCAN single point with band energies (12 atoms, 192 k-points, bands at 175 k-points): 12 s on 16 vCPUs (AMD EPYC).", "r²SCAN single point with density of states (12 atoms, 135 k-points, 1,080-point k-mesh for the density of states): 13 s on 16 vCPUs (AMD EPYC).", "r²SCAN+SOC single point with density of states (12 atoms, 135 k-points, 1,080-point k-mesh for the density of states): 54 s on 16 vCPUs (AMD EPYC).", "Together these used 42 vCPU-minutes."]}}